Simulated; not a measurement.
{"material": "amorphous SiO₂/largely crystalline HfO₂ with an oxide layer of 75% Bi and 25% La", "family": "dipole layers between amorphous silica and largely crystalline hafnia", "design": {"dopant": "La", "codopant": "Bi", "share": 75}, "added_cations_1e14_per_cm2": {"Bi": 5.44, "La": 1.81}, "method": "Learned potentials made this structure. NEP89 quenched the two films, and PET-MAD relaxed them, and then, with every mass set to 25 u, melted the middle of the stack at 5000 K, held it at 3200 K for 4.5 ps, cooled it to 1400 K in 9 ps and then to 100 K, and relaxed it. r²SCAN at 500 eV (PAW, Γ point, dipole correction) then relaxed it for up to 12 steps, towards 0.12 eV/Å. Atoms tagged 0 stayed where the potentials put them, and those tagged 2 moved as one body. The undoped stacks' and crystalline oxides' values were calculated beforehand in the DFT code, with the same PAW files. A threshold shift is the vacuum step of a blank, which is the same stack with a layer of HfO₂, less this stack's.", "check_against_measurements": "This method missed its check: for six elements, differences between mean shifts were 0.32 V off, where 0.25 was allowed and predicting no change gives 0.44. That supports a large change's direction, and not its size. The other quantities are unchecked. No measured shift was compared for Bi.", "limits": "There is no silicon channel, gate metal or fixed charge, and the layer was put at the interface by hand. The potentials have no explicit long-range electrostatics. PET-MAD's energies favour large dipoles more than r²SCAN's do, so it probably exaggerates differences between layers. The slab's free faces can set its gap. The melt's height is fixed by an assumed volume for each oxide, which the added thickness mostly repeats.", "note": "This is one small glass. Its step scatters from glass to glass by 0.6 to 1.2 V, depending on the layer, so only the mean of many is a prediction. A state's shares are as the DFT code divides it among the atoms, and another division would give other shares.", "zero_of_the_shifts": "The blank only adds HfO₂ to HfO₂, which should shift nothing, yet its vacuum step lies 0.26 ± 0.05 V from that of the stack with no layer, for an unknown cause. So the zero of these shifts is unsure by about that much, and those from the blank were mostly more negative than the measured ones.", "threshold_shift_of_all_cells_V": {"mean": -0.705, "standard_error": 0.06, "cells": 126, "mean_from_the_stack_with_no_layer": -0.448}, "r2SCAN": {"vacuum_step_hafnia_less_silica_eV": -0.775, "slab_gap_eV": 3.624, "highest_filled_state_shares": {"O": 0.76, "Si": 0.01, "Hf": 0.04, "Bi": 0.19, "La": 0.01}, "lowest_empty_state_shares": {"O": 0.45, "Si": 0.01, "Hf": 0.06, "Bi": 0.46, "La": 0.01}, "threshold_shift_V": -0.726, "largest_force_left_eV_per_angstrom": 0.495, "dopants": {"Bi": {"effective_coordination_number": 4.02, "oxygen_bond_angstrom": 2.217, "share_of_its_oxygens_on_Si": 0.27, "share_of_its_oxygens_on_Hf": 0.82}, "La": {"effective_coordination_number": 4.51, "oxygen_bond_angstrom": 2.333, "share_of_its_oxygens_on_Si": 0.4, "share_of_its_oxygens_on_Hf": 0.8}}, "Si_O_Si_bridges": 43, "oxygens_on_one_Si": 10, "O_O_bonds": 0}, "structure_from_the_learned_potentials": {"cell_angstrom": [10.5, 10.5, 30.0], "elements": "O Si O O O O Si O O O Si O O O Si O O Si O Si O Si O O O Si O Si Si O Si Si O O O O Si O O O O O Si O O O O O Si Si Si Si O O O O O O O O Si O O Si Si Si O O Si O Si O O Hf O Hf Hf Hf Hf O Hf O Hf Hf O O Hf O Hf O Hf O Hf O O Hf O O O Hf O Hf O O O O O O O O O O Hf O O O O O O O O O O O Hf Hf Hf O Hf O O Hf O O O O Hf O Hf O Hf O O O Bi O O Bi O Bi O O Bi O Bi O Bi O O La O La O O", "tags": "01010000100110100100010101110100001000111101111011010101101111101001001111221122122112121211222211111221222112212122211112221221111212111222212111111111111111111111", "positions_angstrom": [[2.121, 7.28, 5.48], [6.562, 8.592, 10.181], [10.264, 1.556, 8.215], [5.647, 2.233, 11.731], [2.691, 8.242, 7.97], [8.355, 8.876, 7.035], [4.831, 10.38, 6.364], [0.05, 10.174, 6.255], [7.816, 3.295, 12.523], [6.27, 8.581, 8.603], [0.687, 0.964, 6.992], [2.934, 8.944, 11.546], [1.478, 2.694, 10.186], [10.127, 7.461, 5.851], [5.252, 0.295, 14.245], [0.096, 8.623, 8.267], [5.405, 4.219, 6.63], [5.075, 6.021, 10.369], [1.073, 3.748, 7.82], [0.381, 2.865, 8.974], [3.674, 9.359, 5.786], [0.244, 0.58, 13.364], [3.021, 3.514, 5.957], [6.302, 7.043, 10.663], [0.8, 4.905, 5.496], [7.056, 1.872, 12.502], [1.191, 10.242, 14.375], [4.843, 3.546, 12.266], [0.868, 6.426, 6.064], [5.422, 4.081, 13.695], [1.425, 3.586, 6.245], [3.498, 0.993, 8.587], [4.831, 1.484, 5.89], [4.603, 10.494, 7.956], [7.865, 0.791, 11.639], [6.742, 6.724, 6.873], [9.913, 8.779, 6.805], [4.023, 2.496, 8.189], [3.498, 0.645, 10.196], [1.823, 6.768, 12.676], [8.095, 8.989, 10.53], [9.544, 1.305, 14.175], [6.857, 8.356, 7.117], [3.643, 6.571, 10.737], [4.301, 0.177, 12.892], [9.64, 3.656, 9.583], [2.292, 5.075, 14.641], [1.055, 6.288, 7.683], [2.4, 7.437, 11.34], [1.229, 5.43, 13.492], [1.317, 7.613, 8.573], [7.089, 8.322, 14.328], [0.813, 2.128, 5.842], [0.223, 0.794, 17.223], [2.126, 0.716, 7.734], [5.419, 4.709, 11.233], [3.28, 3.27, 12.08], [6.137, 9.443, 6.121], [10.075, 10.04, 12.243], [1.303, 7.365, 10.154], [4.041, 10.128, 11.379], [1.19, 1.627, 12.538], [9.289, 6.319, 17.176], [5.452, 5.758, 7.244], [8.514, 9.827, 11.885], [3.242, 7.932, 6.452], [4.287, 6.706, 6.637], [5.467, 9.52, 10.896], [4.372, 2.923, 6.646], [5.309, 5.519, 8.85], [1.7, 2.952, 11.788], [8.165, 8.203, 15.528], [5.516, 3.997, 18.568], [7.358, 4.978, 13.76], [2.416, 3.318, 22.499], [4.167, 4.732, 22.984], [2.169, 4.063, 16.767], [9.547, 3.248, 20.36], [4.166, 9.979, 22.998], [5.921, 5.844, 22.704], [5.748, 8.412, 20.37], [9.415, 3.314, 22.503], [0.666, 4.729, 22.984], [2.398, 8.591, 20.377], [2.411, 4.973, 18.811], [2.416, 0.592, 22.702], [9.487, 8.329, 20.415], [4.165, 8.605, 24.47], [0.4, 0.502, 19.195], [7.662, 3.357, 24.457], [5.829, 3.294, 20.384], [7.697, 4.061, 20.802], [9.417, 2.063, 24.086], [2.416, 8.566, 22.514], [4.163, 3.36, 24.455], [0.667, 9.978, 22.998], [9.052, 1.405, 19.723], [7.786, 9.002, 13.048], [0.616, 4.624, 20.805], [0.182, 5.748, 18.775], [6.058, 9.467, 18.683], [7.668, 4.73, 22.988], [0.666, 6.164, 24.515], [8.996, 6.605, 19.683], [4.167, 0.921, 24.515], [5.913, 3.32, 22.5], [5.914, 8.567, 22.515], [3.706, 7.143, 17.36], [6.506, 6.828, 14.067], [0.667, 0.92, 24.516], [0.669, 3.358, 24.455], [1.502, 2.549, 15.614], [2.417, 7.311, 24.094], [4.203, 4.62, 20.81], [7.672, 6.164, 24.518], [9.416, 0.587, 22.707], [5.918, 0.592, 22.704], [0.901, 7.434, 19.774], [8.385, 5.797, 12.304], [6.184, 6.691, 19.481], [0.567, 9.726, 20.911], [9.418, 5.842, 22.7], [9.414, 8.563, 22.513], [4.166, 6.165, 24.514], [4.46, 5.827, 18.694], [7.665, 9.977, 23.0], [5.917, 2.068, 24.085], [7.798, 3.953, 15.379], [2.443, 3.439, 20.184], [7.648, 9.352, 20.804], [0.9, 2.073, 20.346], [2.417, 2.068, 24.084], [4.198, 9.794, 20.82], [2.415, 5.844, 22.699], [4.038, 4.504, 16.459], [2.231, 10.034, 18.953], [7.652, 0.281, 18.754], [7.667, 0.918, 24.52], [9.418, 7.31, 24.094], [0.667, 8.605, 24.47], [5.918, 7.313, 24.095], [3.89, 7.334, 20.096], [7.662, 8.604, 24.471], [7.682, 1.332, 17.053], [10.443, 7.267, 15.717], [6.032, 5.972, 16.799], [4.522, 1.085, 15.439], [9.479, 2.321, 16.068], [3.986, 2.113, 20.53], [4.168, 0.74, 18.974], [2.639, 2.503, 18.201], [0.937, 4.278, 12.355], [7.451, 7.315, 17.615], [5.782, 9.292, 14.67], [2.12, 0.6, 16.076], [6.34, 1.515, 19.613], [4.29, 6.443, 15.502], [9.997, 3.878, 18.522], [6.581, 1.228, 13.921], [8.092, 4.752, 10.543], [10.305, 5.834, 14.203], [5.936, 3.05, 16.378], [1.078, 5.766, 16.898], [9.374, 9.503, 18.784]]}, "structure_after_r2SCAN": {"cell_angstrom": [10.5, 10.5, 30.0], "elements": "O Si O O O O Si O O O Si O O O Si O O Si O Si O Si O O O Si O Si Si O Si Si O O O O Si O O O O O Si O O O O O Si Si Si Si O O O O O O O O Si O O Si Si Si O O Si O Si O O Hf O Hf Hf Hf Hf O Hf O Hf Hf O O Hf O Hf O Hf O Hf O O Hf O O O Hf O Hf O O O O O O O O O O Hf O O O O O O O O O O O Hf Hf Hf O Hf O O Hf O O O O Hf O Hf O Hf O O O Bi O O Bi O Bi O O Bi O Bi O Bi O O La O La O O", "tags": "01010000100110100100010101110100001000111101111011010101101111101001001111221122122112121211222211111221222112212122211112221221111212111222212111111111111111111111", "positions_angstrom": [[2.121, 7.28, 5.48], [6.556, 8.588, 10.172], [10.264, 1.556, 8.215], [5.604, 2.215, 11.659], [2.691, 8.242, 7.97], [8.355, 8.876, 7.035], [4.831, 10.38, 6.364], [0.05, 10.174, 6.255], [7.718, 3.336, 12.493], [6.27, 8.581, 8.603], [0.687, 0.964, 6.992], [2.902, 8.924, 11.543], [1.513, 2.655, 10.126], [10.127, 7.461, 5.851], [5.233, 0.272, 14.177], [0.096, 8.623, 8.267], [5.405, 4.219, 6.63], [5.125, 6.019, 10.368], [1.073, 3.748, 7.82], [0.381, 2.865, 8.974], [3.674, 9.359, 5.786], [0.261, 0.498, 13.179], [3.021, 3.514, 5.957], [6.373, 7.024, 10.632], [0.8, 4.905, 5.496], [7.023, 1.884, 12.426], [1.143, 10.096, 14.187], [4.828, 3.535, 12.2], [0.868, 6.426, 6.064], [5.318, 4.03, 13.678], [1.425, 3.586, 6.245], [3.498, 0.993, 8.587], [4.831, 1.484, 5.89], [4.603, 10.494, 7.956], [7.846, 0.824, 11.55], [6.742, 6.724, 6.873], [9.913, 8.779, 6.805], [4.023, 2.496, 8.189], [3.483, 0.621, 10.183], [1.908, 6.662, 12.65], [8.088, 9.023, 10.429], [9.514, 1.21, 13.921], [6.857, 8.356, 7.117], [3.706, 6.605, 10.713], [4.242, 0.19, 12.859], [9.663, 3.665, 9.609], [2.25, 4.848, 14.537], [1.055, 6.288, 7.683], [2.432, 7.403, 11.325], [1.217, 5.348, 13.412], [1.317, 7.613, 8.573], [6.971, 8.248, 14.087], [0.813, 2.128, 5.842], [0.175, 0.46, 17.009], [2.126, 0.716, 7.734], [5.46, 4.716, 11.235], [3.261, 3.317, 11.99], [6.137, 9.443, 6.121], [10.091, 10.023, 12.02], [1.323, 7.321, 10.147], [4.012, 10.103, 11.363], [1.258, 1.566, 12.453], [9.138, 6.185, 17.017], [5.452, 5.758, 7.244], [8.509, 9.859, 11.774], [3.242, 7.932, 6.452], [4.287, 6.706, 6.637], [5.442, 9.475, 10.907], [4.372, 2.923, 6.646], [5.309, 5.519, 8.85], [1.704, 2.92, 11.722], [8.021, 7.919, 15.29], [5.501, 3.949, 18.413], [7.253, 4.946, 13.891], [2.229, 2.992, 22.278], [3.979, 4.406, 22.764], [2.068, 3.909, 16.562], [9.362, 2.946, 20.134], [3.979, 9.654, 22.777], [5.733, 5.518, 22.484], [5.599, 8.148, 20.137], [9.228, 2.989, 22.282], [0.479, 4.404, 22.764], [2.205, 8.338, 20.182], [2.21, 4.729, 18.648], [2.228, 0.266, 22.481], [9.28, 8.042, 20.197], [3.978, 8.28, 24.249], [0.199, 0.177, 18.964], [7.475, 3.031, 24.237], [5.661, 3.022, 20.154], [7.52, 3.74, 20.604], [9.23, 1.738, 23.866], [2.228, 8.24, 22.294], [3.975, 3.034, 24.235], [0.48, 9.652, 22.777], [8.855, 1.114, 19.469], [7.793, 9.034, 12.948], [0.436, 4.309, 20.589], [-0.011, 5.494, 18.603], [5.941, 9.192, 18.451], [7.481, 4.404, 22.767], [0.478, 5.838, 24.295], [8.842, 6.289, 19.569], [3.979, 0.595, 24.294], [5.726, 2.994, 22.28], [5.726, 8.242, 22.294], [4.184, 6.914, 17.158], [6.226, 6.875, 13.684], [0.48, 0.594, 24.296], [0.482, 3.033, 24.235], [1.459, 2.364, 15.431], [2.229, 6.985, 23.873], [4.02, 4.315, 20.591], [7.484, 5.838, 24.298], [9.229, 0.261, 22.486], [5.731, 0.267, 22.484], [0.726, 7.188, 19.54], [8.341, 5.837, 12.529], [6.02, 6.436, 19.273], [0.372, 9.438, 20.692], [9.23, 5.516, 22.48], [9.227, 8.238, 22.293], [3.979, 5.839, 24.293], [4.218, 5.558, 18.636], [7.478, 9.652, 22.779], [5.729, 1.742, 23.865], [7.865, 3.546, 15.202], [2.256, 3.118, 19.973], [7.466, 9.082, 20.605], [0.712, 1.771, 20.083], [2.23, 1.743, 23.863], [4.026, 9.516, 20.587], [2.228, 5.518, 22.479], [3.951, 4.363, 16.423], [2.046, 9.747, 18.73], [7.497, 0.017, 18.431], [7.479, 0.593, 24.299], [9.23, 6.984, 23.873], [0.479, 8.28, 24.249], [5.731, 6.987, 23.875], [3.688, 7.064, 19.941], [7.474, 8.278, 24.251], [7.637, 1.016, 16.736], [10.353, 7.217, 15.656], [6.31, 5.5, 15.838], [4.513, 1.015, 15.405], [9.389, 2.115, 15.841], [3.844, 1.814, 20.298], [4.0, 0.443, 18.728], [2.531, 2.302, 17.999], [0.871, 4.22, 12.265], [7.148, 6.95, 17.216], [5.765, 9.277, 14.56], [2.049, 0.432, 15.909], [6.149, 1.367, 19.104], [4.266, 6.161, 15.182], [9.76, 3.642, 18.314], [6.54, 1.215, 13.833], [8.226, 4.883, 10.689], [10.342, 5.822, 14.126], [5.91, 2.872, 16.305], [0.986, 5.661, 16.759], [9.172, 9.196, 18.528]]}, "run_times": ["melt and quench of 2 cells with the learned potential PET-MAD, 64 runs (164 atoms): 2,636 to 8,797 s each on 4 vCPUs (AMD EPYC, Intel Xeon).", "r²SCAN relaxation, 127 runs (164 atoms): 116 to 1,249 s each on 16 vCPUs (AMD EPYC, Intel Xeon).", "HSE06 single point, 4 runs (164 atoms): 659 to 1,110 s each on 16 vCPUs (Intel Xeon)."]}